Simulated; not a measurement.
{"formula": "C15H15Cl5Cu5N3S3", "space_group": "Cm", "property": "surface energy and band edges", "of": {"face": "(2 0 1)", "terminations": ["4 H, with C2N2 at 0.38 Å beneath it as cut", "S, with C3H2S2Cl at 0.29 Å beneath it as cut"]}, "method": {"name": "r²SCAN+rVV10 on a slab", "program": "dft"}, "notes": ["The slab's two sides differ, so its energy and stress are their means, and any pair of numbers is in the order of the terminations.", "The slab is bare and stoichiometric. A learned potential (PET-OMat) chose its cut.", "The remaining notes are on the crystal's structure and ground state.", "r²SCAN binds monovalent Cu in halides too weakly against divalent Cu and the metal, by 0.3 to 0.5 eV for each Cu atom in our tests against measurement. So it makes the real CuCl, CuBr and CuI unstable, and halides with less Cu too stable.", "r²SCAN+rVV10 puts Cu's and Ag's filled d levels too high, so such a compound's gap is typically 0.6 to 1.1 eV too narrow, and can close."], "caution": "Some of these results are doubtful; see the notes after them.", "structure": {"cell": {"a": 10.654, "b": 20.522, "c": 5.275, "beta": 107}, "sites": [["N", "2a", 0, 0, 0], ["N", "4b", 0.0169, 0.2301, 0.3301], ["H", "2a", 0.0693, 0, 0.9009], ["H", "4b", 0.0181, 0.1909, 0.4514], ["H", "4b", 0.1515, 0.1851, 0.1748], ["H", "4b", 0.1674, 0.281, 0.8933], ["H", "4b", 0.3294, 0.3949, 0.2508], ["H", "4b", 0.3806, 0.123, 0.1966], ["H", "4b", 0.3814, 0.2226, 0.4742], ["H", "4b", 0.4954, 0.3997, -0.0033], ["Cu", "2a", 0.5032, 0, 0.061], ["Cu", "4b", 0.1904, 0.4086, 0.6488], ["Cu", "4b", 0.3326, 0.0626, 0.6409], ["C", "2a", 0.8156, 0, 0.2699], ["C", "4b", 0.0257, 0.3373, 0.0257], ["C", "4b", 0.0952, 0.2291, 0.1712], ["C", "4b", 0.1017, 0.282, 0.0162], ["C", "4b", 0.3625, 0.4413, 0.1962], ["C", "4b", 0.4409, 0.2182, 0.3404], ["C", "4b", 0.4424, 0.1643, 0.1883], ["C", "4b", 0.4554, 0.4427, 0.0619], ["S", "2a", 0.694, 0, 0.4351], ["S", "4b", 0.0338, 0.4074, 0.8429], ["Cl", "2a", 0.33, 0, 0.2697], ["Cl", "4b", 0.1519, 0.1054, 0.6812], ["Cl", "4b", 0.3167, 0.3226, 0.6618]], "relaxed_in": "r²SCAN+rVV10", "starting_structure": "a measured one from the Crystallography Open Database", "slab": {"atoms": 276, "thickness_A": 18.9, "surface_cell": {"a": 13.34, "b": 13.34, "gamma": 100.6}}}, "values": {"mean_surface_energy_J_per_m2": null, "ionisation_energy_eV": null, "electron_affinity_eV": null}, "ground_state": {"method": "r²SCAN+rVV10", "program": "dft", "energy_above_hull_meV_per_atom": 190, "magnetic_order": "none"}, "notes_on_the_results": {"notes": ["As cut, the slab has an electric field inside, from a polar cut or from charge that passes between its sides, and it wasn't relaxed. Another termination of this face needn't have one. Such a field tilts a slab's levels, and makes its energy depend on its thickness. So its figures are unreliable, and none is given as a value.", "The cut breaks 1.7 Cu–S (2.18 to 2.38 Å) bonds per nm², besides 1.1 Cu–Cu (2.74 Å) contacts and 1.1 H···Cl (2.36 Å) hydrogen bonds, for the two new faces together.", "The remaining notes are on the crystal's structure and ground state.", "Its volume ends 6% smaller than in the measured structure from which it began. The calculation leaves out thermal and zero-point expansion."], "on_the_method": {"known_error": "None applies, since it gives no value."}}, "run_times": {"this_property": ["The learned potential PET-OMat, first guess at the structure, which DFT may not use (46 atoms): 23 s on 4 vCPUs (AMD EPYC).", "The learned potential PET-OMat, screening and relaxations of candidate slabs, 8 runs: from 7 s (at most 128 atoms) to 12 min (at most 200 atoms, 11 faces) on 16 vCPUs, summing to 42 min.", "r²SCAN+rVV10 single point, 23 runs: from 9 s (46 atoms, 24 k-points) to 17 min (276 atoms, 25 k-points, cell with vacuum) on 16 vCPUs, summing to 77 min.", "r²SCAN+rVV10 relaxation in a fixed cell, 2 runs (8 k-points, cell with vacuum): 76 s (138 atoms, 11 steps) and 1.8 min (92 atoms, 15 steps) on 16 vCPUs (AMD EPYC).", "r²SCAN+rVV10 single point with band energies, 3 runs: from 8 s (46 atoms, 12 k-points, bands at 1 k-point) to 3.8 min (138 atoms, 8 k-points, bands at 22 k-points, cell with vacuum) on 16 vCPUs, summing to 4.2 min.", "HSE06 single point with band energies (46 atoms, 20 k-points, bands at 2 k-points): 61 s on 32 vCPUs (Intel Xeon).", "HSE06 single point (92 atoms, 6 k-points, cell with vacuum): 4.4 min on 16 vCPUs (Intel Xeon).", "Together these used 35 vCPU-hours.", "These runs were for 8 cuts of its faces together."]}}